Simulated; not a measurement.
{"formula": "Zn2MoO4(SeO3)", "space_group": "P2_1", "property": "band gap under pressure", "method": {"name": "r²SCAN, from cells of slightly less and more volume with the shape and atoms relaxed, at 0 K", "program": "dft", "known_error": "In our tests of r²SCAN on nine mostly stiff crystals without moments, the gap's dE/d ln V was on average 1.0 eV from the measured one and its dE/dP 7 meV per GPa, though a soft crystal's error per GPa can be many times that."}, "notes": ["The remaining notes are on the crystal's structure and ground state.", "In a wide-gap oxide of Ti, V, Nb, Ta, Mo or W, the gap in r²SCAN is typically 0 to 15% below the measured edge of absorption, by our tests."], "values": {"gap_slope_with_pressure_meV_per_GPa": -38.3, "gap_slope_with_log_volume_eV": 1.65, "least_direct_gap_slope_with_log_volume_eV": 1.75, "hydrostatic_bulk_modulus_GPa": 43.1}, "structure": {"cell": {"a": 5.146, "b": 8.321, "c": 7.228, "beta": 98.66}, "sites": [["Zn", "2a", 0.0345, 0, 0.2726], ["Zn", "2a", 0.4394, 0.1767, 0.9853], ["Mo", "2a", 0.4272, 0.665, 0.4836], ["Se", "2a", 0.0391, 0.8783, 0.8854], ["O", "2a", 0.1664, 0.3426, 0.9512], ["O", "2a", 0.2043, 0.6993, 0.8799], ["O", "2a", 0.2206, 0.514, 0.5517], ["O", "2a", 0.2522, 0.846, 0.4498], ["O", "2a", 0.2594, 0.9773, 0.0489], ["O", "2a", 0.2946, 0.1869, 0.338], ["O", "2a", 0.478, 0.109, 0.7327]], "relaxed_in": "r²SCAN", "starting_structure": "a measured one from the Crystallography Open Database"}, "ground_state": {"method": "r²SCAN", "program": "dft", "energy_above_hull_meV_per_atom": 0, "band_gap_eV": 4.16, "magnetic_order": "none"}, "notes_on_the_results": {"notes": ["With 2% less and more volume (steps of 0.02 in ln V), and the shape and atoms relaxed, the pressure changes by +0.90 and −0.83 GPa, which is a bulk modulus of 43.1 GPa. Each 1% of volume changes a by 0.05%, b by 0.57% and c by 0.41%, and the angles too.", "The r²SCAN gap changes by −34 meV when squeezed and by +32 meV when stretched, so dE/d ln V is 1.65 eV and dE/dP is −38.3 meV per GPa.", "The least direct gap changes by −35 meV when squeezed and by +35 meV when stretched, so its dE/d ln V is 1.75 eV and its dE/dP is −40.6 meV per GPa."]}, "run_times": {"this_property": ["r²SCAN relaxation in a fixed cell, 9 runs (22 atoms, 126 k-points): from 35 s (4 steps) to 73 s (6 steps) on 16 vCPUs (AMD EPYC), summing to 8.0 min.", "r²SCAN single point with band energies, 3 runs (22 atoms, 36 k-points): from 16 s (bands at 57 k-points) to 17 s (bands at 55 k-points) on 16 vCPUs (AMD EPYC), summing to 49 s.", "Together these used 2.4 vCPU-hours."]}}